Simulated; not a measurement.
{"formula": "RbLiFe2Cl6", "space_group": "P1", "property": "effective masses", "method": {"name": "r²SCAN+U+rVV10 without spin–orbit coupling or phonons, as the bare bands' conductivity masses, averaged over each edge's carriers at 300 K", "program": "The DFT code and BoltzTraP2 26.3.1"}, "notes": ["A carrier's mass is the harmonic mean over directions.", "The distance to the next band is the least at one k-point, among the states within 0.1 eV of the edge.", "A density-of-states mass is that of one band with both spins which would hold as many carriers.", "The moments are held in their order, which a real crystal may have lost at 300 K. Another order, even of nearly the same energy, can halve or double a heavy mass.", "Values are capped at 50 mₑ. A heavier mass is only rough, and the interpolation's noise can make it far too light.", "These masses can depend strongly on the U, and with the same U two codes differed by a quarter in one of our tests. Real carriers in such a crystal may hop as small polarons, which are left out.", "Coordinates of k are in the reciprocal axes of the conventional cell.", "The remaining notes are on the crystal's structure and ground state.", "In our tests on five chlorides and bromides, the gap in r²SCAN with a U was up to 1.5 eV too narrow.", "r²SCAN+U+rVV10 can choose the wrong magnetic order, or give one to a crystal that really has none."], "caution": "Some of these results are doubtful; see the notes after them.", "values": {"electron_mass_mₑ": 40, "electron_masses_by_direction_mₑ": {"at 3° from [110]": 18, "at 13° from [1−1−1]": "over 50", "at 14° from [101]": "over 50"}, "electron_density_of_states_mass_mₑ": 12, "effective_density_of_conduction_states_at_300_K_per_cm3": 1e+21, "conduction_bottom_at": "zone-boundary point k = (0.5, −0.5, 0.5)", "distance_to_the_next_conduction_band_of_its_spin_eV": 0.16, "distance_to_the_conduction_bottom_of_the_other_spin_eV": 0.18, "hole_mass_mₑ": 11, "hole_masses_by_direction_mₑ": {"at 8° from a": 4.9, "at 17° from c": 18, "at 17° from the normal to the ac plane": 45}, "hole_density_of_states_mass_mₑ": 7.7, "effective_density_of_valence_states_at_300_K_per_cm3": 5.4e+20, "valence_top_at": "zone-boundary point k = (0, 0.5, 0)", "distance_to_the_next_valence_band_of_its_spin_eV": 0.73, "distance_to_the_valence_top_of_the_other_spin_eV": 0.03}, "structure": {"cell": {"a": 6.483, "b": 6.709, "c": 6.858, "alpha": 108.14, "beta": 96.13, "gamma": 110.99}, "sites": [["Rb", "1a", 0, 0, 0], ["Li", "1a", 0.3888, 0.8721, 0.3643], ["Fe", "1a", 0.318, 0.458, 0.6889], ["Fe", "1a", 0.7691, 0.4977, 0.3141], ["Cl", "1a", 0.0652, 0.5388, 0.15], ["Cl", "1a", 0.1635, 0.0605, 0.536], ["Cl", "1a", 0.5601, 0.5654, 1.0105], ["Cl", "1a", 0.5737, 0.6961, 0.5415], ["Cl", "1a", 0.5366, 0.1023, 0.1728], ["Cl", "1a", 0.9929, 0.5274, 0.645]], "relaxed_in": "r²SCAN+U+rVV10 (U = 2.5 eV on Fe)", "starting_structure": "a calculated one from the Alexandria database"}, "ground_state": {"method": "r²SCAN+U+rVV10", "program": "dft", "energy_above_hull_meV_per_atom": 86, "magnetic_order": "ferrimagnetic"}, "notes_on_the_results": {"notes": ["Electrons, whose edge lies at the zone-boundary point k = (0.5, −0.5, 0.5): 18.5 mₑ at 3° from [110], 84 at 13° from [1−1−1] and 120 at 14° from [101], with a harmonic mean of 40.5. Their density-of-states mass, that of one band with both spins which would hold as many carriers as all their valleys do, is 12.0 mₑ. At the edge's own wavevector, the next band of its spin lies 0.21 eV higher. Among the states within 0.1 eV of the edge, that vertical distance falls to about 0.16 eV. The other spin's edge lies about 0.18 eV higher.", "HSE06 puts the conduction bottom at zone-boundary point k = (0.5, −0.5, 0), so the electrons' masses may differ from these.", "HSE06 puts the valence top at zone-boundary point k = (0.5, −0.5, 0.5), so the holes' masses may differ from these.", "The remaining notes are on the crystal's structure and ground state.", "The crystal's relaxation moved far from the starting structure.", "Its opposed Fe moments are equal, as in an antiferromagnet, and it counts as ferrimagnetic only because no symmetry relates their sites."], "on_the_method": {"known_error": "We have no test on magnets or on bands as narrow as its electrons' and holes', whose masses depend strongly on the functional and the U, and whose real carriers often hop as small polarons."}}, "run_times": {"this_property": ["r²SCAN+U+rVV10 single point with band energies, 4 runs (10 atoms, 180 k-points, spin-polarised): from 20 s (bands at 106 k-points) to 34 s (bands at 320 k-points) on 16 vCPUs (AMD EPYC), summing to 1.9 min.", "BoltzTraP2, band interpolation and Boltzmann transport (10 atoms, 6 bands, 360 irreducible k-points): 5 s on 4 vCPUs (AMD EPYC).", "Together these used 30 vCPU-minutes."]}}